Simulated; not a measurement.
{"formula": "La4IrPt", "space_group": "C2/m", "property": "plasma frequency and Fermi velocity", "method": {"name": "r²SCAN", "program": "The DFT code and BoltzTraP2 26.3.1", "known_error": "In our tests on 28 metals, its plasma frequencies missed the measured ones by 13% in the median and were mostly too high, most of all in the magnets Fe and FeSn, at 1.7 and 2.6 times the measured."}, "notes": ["BoltzTraP2 interpolated the bands from 2973 irreducible k-points. The sums over the Fermi surface are at 300 K, without spin–orbit coupling. The plasma frequency is Drude's, unscreened. All electrons are taken to have one mean free path λ, which isn't calculated. Correlations that make electrons heavier are left out."], "values": {"plasma_frequency_eV": 2.13, "rms_fermi_velocity_1e5_m_per_s": 2.41, "resistivity_times_mean_free_path_1e-16_ohm_m2": 28.6, "lowest_plasma_frequency_eV": 2.11, "highest_plasma_frequency_eV": 2.17, "resistivity_times_mean_free_path_along_best_axis_1e-16_ohm_m2": 26.6, "resistivity_times_mean_free_path_along_worst_axis_1e-16_ohm_m2": 30.0}, "structure": {"cell": {"a": 11.955, "b": 9.265, "c": 7.46, "beta": 111.73}, "sites": [["La", "4i", 0.0968, 0, 0.7614], ["La", "4i", 0.345, 0, 0.2364], ["La", "8j", 0.128, 0.2887, 0.2458], ["Ir", "4e", 0.25, 0.25, 0], ["Pt", "4i", 0.1963, 0, 0.4679]], "relaxed_in": "r²SCAN", "starting_structure": "a calculated one from the Alexandria database"}, "ground_state": {"method": "r²SCAN", "program": "dft", "energy_above_hull_meV_per_atom": 22, "magnetic_order": "none"}, "notes_on_the_results": {"notes": ["The plasma frequency is 2.17 eV at 11° from the normal to the ab plane and 2.11 across that direction, with a root mean square of 2.13. On their own k-mesh, these sums have 0.96 states per eV and atom at the Fermi level.", "The resistivity times λ is 26.6 × 10⁻¹⁶ Ω m² at 21° from [101], 29.4 at 6° from [10−1] and 30.0 along b, with a harmonic mean of 28.6."]}, "run_times": {"this_property": ["r²SCAN single point with band energies, 12 runs (12 atoms, 147 k-points): from 14 s (bands at 60 k-points) to 1.8 min (bands at 991 k-points) on 16 vCPUs (AMD EPYC), summing to 13 min.", "BoltzTraP2, band interpolation and Boltzmann transport, 5 runs (12 atoms): from 3 s (8 bands, 60 irreducible k-points) to 58 s (9 bands, 2,973 irreducible k-points) on 4 vCPUs (AMD EPYC), summing to 76 s.", "Together these used 3.5 vCPU-hours."]}}